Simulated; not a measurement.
{"formula": "Mg2InSbO6", "space_group": "R3", "property": "surface energy and band edges", "of": {"face": "(1 0 -1 4)", "terminations": ["O, with O at 0.71 Å and O at 0.80 Å beneath it as cut", "O, with 2 O at 0.78 Å beneath it as cut"]}, "method": {"name": "r²SCAN on a slab", "program": "dft"}, "notes": ["The cut parts a slightly buckled plane of atoms, and a face that ends in the whole plane can have very different values.", "The cut breaks 9.9 Mg–O (2.05 to 2.19 Å), 7.5 In–O (2.10 to 2.26 Å) and 2.5 Sb–O (2.03 Å) bonds per nm², for the two new faces together.", "The slab's two sides differ, so its energy and stress are their means, and any pair of numbers is in the order of the terminations.", "The slab is bare and stoichiometric. A learned potential (PET-OMat) chose its cut.", "The values leave out spin–orbit coupling.", "The remaining notes are on the crystal's structure and ground state.", "The gap in r²SCAN is typically 20 to 30% too narrow, by our tests."], "caution": "Some of these results are doubtful; see the notes after them.", "values": {"mean_surface_energy_J_per_m2": null, "ionisation_energy_eV": null, "electron_affinity_eV": null}, "structure": {"cell": {"a": 5.248, "c": 14.098}, "sites": [["Mg", "3a", 0, 0, 0], ["Mg", "3a", 0, 0, 0.4945], ["In", "3a", 0, 0, 0.2109], ["Sb", "3a", 0, 0, 0.7011], ["O", "9b", 0.0105, 0.7154, 0.6064], ["O", "9b", 0.0281, 0.345, 0.7673]], "relaxed_in": "r²SCAN", "starting_structure": "a calculated one, made by putting other elements into a structure from the Materials Project or the Crystallography Open Database and relaxing it with the learned potential PET-OMat", "slab": {"atoms": 60, "thickness_A": 16.7, "surface_cell": {"a": 5.25, "b": 7.67, "gamma": 90.0}}}, "ground_state": {"method": "r²SCAN", "program": "dft", "energy_above_hull_meV_per_atom": 0, "magnetic_order": "none"}, "notes_on_the_results": {"notes": ["As cut, the slab has an electric field inside, from a polar cut or from charge that passes between its sides, and it wasn't relaxed. Another termination of this face needn't have one. Such a field tilts a slab's levels, and makes its energy depend on its thickness. So its figures are unreliable, and none is given as a value."], "on_the_method": {"known_error": "None applies, since it gives no value."}}, "run_times": {"this_property": ["The learned potential PET-OMat, first guess at the structure, which DFT may not use (10 atoms): 11 s on 4 vCPUs (AMD EPYC).", "The learned potential PET-OMat, screening and relaxations of candidate slabs, 6 runs (at most 128 atoms): from 1.8 min (1 face) to 5.5 min (14 faces) on 16 vCPUs, summing to 17 min.", "r²SCAN single point, 21 runs: from 14 s (50 atoms, 16 k-points, cell with vacuum) to 5.2 min (100 atoms, 64 k-points, cell with vacuum) on 16 vCPUs, summing to 27 min.", "r²SCAN single point, 8 runs: from 11 s (10 atoms, 112 k-points) to 65 s (20 atoms, 63 k-points) on 4 vCPUs, summing to 4.6 min.", "r²SCAN relaxation in a fixed cell, 2 runs (9 k-points, cell with vacuum): 34 s (60 atoms, 7 steps) and 41 s (40 atoms, 10 steps) on 16 vCPUs (AMD EPYC).", "r²SCAN single point with band energies (60 atoms, 12 k-points, bands at 29 k-points, cell with vacuum): 58 s on 16 vCPUs (AMD EPYC).", "r²SCAN single point with band energies (10 atoms, 4×4×4 k-mesh, bands at 1 k-point): 21 s on 4 vCPUs (Intel Xeon).", "HSE06 single point with band energies (10 atoms, 4×4×4 k-mesh, bands at 2 k-points): 26 s on 16 vCPUs (AMD EPYC).", "HSE06 single point (40 atoms, 6 k-points, cell with vacuum): 53 s on 16 vCPUs (AMD EPYC).", "Together these used 13 vCPU-hours.", "These runs were for 7 cuts of its faces together."]}}